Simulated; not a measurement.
{"formula": "Bi8S9", "space_group": "R-3m", "property": "relaxed structure and formation energy", "method": {"name": "r²SCAN+rVV10", "program": "dft", "known_error": "On layered crystals in our tests, it missed measured formation enthalpies by 0.08 eV per atom and volumes by 1.9% on average. Its competing phases and elements may have used one too. Put on one zero, their energies agreed within 0.13 meV per atom in nine of ten, but about one magnetic run in fifty ended in another state."}, "notes": ["A learned potential took the relaxation's first steps, and DFT finished it. No distortion of lower symmetry was looked for, except any that an order of spins or orbitals brings, so the crystal may be unstable against one.", "The values with spin–orbit coupling rest on a further run, with no atom moved. All the others leave it out. In our tests on four compounds of Pb, formation energies lay 0.12 eV per atom below measured enthalpies on average without the coupling, and 0.03 below with it.", "The hull is built from a list of measured and predicted phases of these elements, in the same method. Most of those were relaxed by a learned potential and then loosely by DFT, which in a few left the potential's cell as it was.", "Without spin–orbit coupling, which lowers free atoms of Tl, Pb, Bi and Po, the cohesive energy is too high.", "A label such as Bi1 counts that element's sites, in the structure's order.", "The formation energy is relative to rhombohedral Bi and orthorhombic S₈."], "caution": "Some of these results are doubtful; see the notes after them.", "structure": {"cell": {"a": 4.067, "c": 96.942}, "sites": [["Bi", "6c", 0, 0, 0.1136], ["Bi", "6c", 0, 0, 0.1763], ["Bi", "6c", 0, 0, 0.3523], ["Bi", "6c", 0, 0, 0.4093], ["S", "3a", 0, 0, 0], ["S", "6c", 0, 0, 0.0617], ["S", "6c", 0, 0, 0.2381], ["S", "6c", 0, 0, 0.2999], ["S", "6c", 0, 0, 0.4618]], "relaxed_in": "r²SCAN+rVV10", "before_relaxation": {"source": "a guess, made by putting other elements into another crystal's structure, and relaxing or resizing it with learned potentials", "space_group": "R-3m", "cell": {"a": 4.086, "c": 99.815}, "sites": [["Bi", "6c", 0, 0, 0.1127], ["Bi", "6c", 0, 0, 0.1759], ["Bi", "6c", 0, 0, 0.352], ["Bi", "6c", 0, 0, 0.4089], ["S", "3a", 0, 0, 0], ["S", "6c", 0, 0, 0.0617], ["S", "6c", 0, 0, 0.2387], ["S", "6c", 0, 0, 0.3007], ["S", "6c", 0, 0, 0.4602]]}}, "values": {"formation_energy_eV_per_atom": -0.361, "energy_above_hull_meV_per_atom": 39, "cohesive_energy_eV_per_atom": 3.19, "band_gap_eV": 0.0, "states_at_fermi_level_per_eV_per_atom": 0.07, "unenhanced_sommerfeld_coefficient_mJ_per_K2_per_mol_of_atoms": 0.16, "density_g_per_cm3": 7.03, "volume_Å3_per_atom": 27.23, "magnetic_order": "none", "formation_energy_with_spin_orbit_eV_per_atom": -0.263, "band_gap_with_spin_orbit_eV": 0.0, "states_at_fermi_level_with_spin_orbit_per_eV_per_atom": 0.08, "dimensions_of_bonding": 2, "is_polar": false, "nearest_neighbours_Å": {"Bi–S": 2.73, "Bi–Bi": 3.0}, "neighbours": {"Bi1, Bi3 and Bi4": "6 S at 2.73 to 3.00 Å [BiS₆ octahedron, angles 85 to 96°]", "Bi2": "3 Bi at 3.00 Å [trigonal pyramid]", "S1 and S3": "6 Bi at 2.95 to 3.00 Å", "S2 and S4": "3 Bi at 2.73 to 2.74 Å", "S5": "3 Bi at 2.75 Å"}, "lowest_mixture_of_other_formulas": [{"formula": "Bi2S3", "space_group": "Pnma", "share_of_atoms": 0.882, "formation_energy_eV_per_atom": -0.454, "structure_is_from": "the Materials Project"}, {"formula": "Bi", "share_of_atoms": 0.118}], "energy_above_that_mixture_meV_per_atom": 39}, "notes_on_the_results": {"notes": ["The states at the Fermi level are averaged over about 0.1 eV. Its bands overlap so little that this average may be what gives it most of them, so they and the Sommerfeld coefficient are only rough.", "Through their 6 S, Bi1, Bi3 and Bi4 each share edges with 9 Bi, and corners with 3 Bi (Bi–S–Bi 179 to 180°).", "The strongest bonds, judged by their lengths, form layers, and the shortest contact between those is S–S at 3.61 Å.", "Learned potentials relaxed some other structures of this formula and put them higher, and DFT didn't calculate them, so one may still be lower.", "No moments survive from a start with parallel spins.", "It has no gap, as the valence and conduction bands overlap, by at least 0.20 eV.", "With spin–orbit coupling it has no gap, as the valence and conduction bands overlap by at least 0.30 eV. Without it there is none, as they overlap by at least 0.20 eV. The two overlaps come from different k-points, so a change in them needn't all be the coupling's.", "Its bands, in r²SCAN+rVV10, touch or overlap only slightly, and that functional can close a real gap."]}, "run_times": {"relaxation_and_ground_state": ["The learned potential PET-MAD, first guess at the structure, which DFT may not use (17 atoms): 16 s on 4 vCPUs (AMD EPYC).", "r²SCAN+rVV10 single point, 2 runs (17 atoms, spin-polarised): 8 s (100 k-points, light settings) and 13 s (49 k-points) on 16 vCPUs (AMD EPYC).", "r²SCAN+rVV10 single point (17 atoms, 100 k-points, light settings): 16 s on 4 vCPUs (AMD EPYC).", "r²SCAN+rVV10 relaxation, 2 runs (17 atoms): 17 s (100 k-points, 8 steps) and 18 s (256 k-points, 5 steps) on 16 vCPUs (AMD EPYC).", "r²SCAN+rVV10 single point with band energies, 3 runs (17 atoms, 100 k-points): from 9 s to 11 s (both of those: bands at 22 k-points) on 16 vCPUs (AMD EPYC), summing to 31 s.", "r²SCAN+rVV10 single point with density of states (17 atoms, 49 k-points, 392-point k-mesh for the density of states): 11 s on 16 vCPUs (AMD EPYC).", "r²SCAN+rVV10+SOC single point with density of states (17 atoms, 49 k-points, 392-point k-mesh for the density of states): 33 s on 16 vCPUs (AMD EPYC).", "r²SCAN+rVV10+SOC single point with band energies (17 atoms, 49 k-points, bands at 10 k-points): 18 s on 16 vCPUs (AMD EPYC).", "Together these used 42 vCPU-minutes."]}}